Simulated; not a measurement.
{"material": "amorphous HfSiO₄", "defect": "Cl in place of O", "method": "These results are calculated by density functional theory, in the hybrid HSE06 unless a key names another functional. The film is modelled by 6 periodic cells, with no surface, which were chosen from 8 for a low energy, a wide gap and few dangling bonds. First the learned potential PET-MAD-S 1.6 quenched them from the melt at about 70 K/ps, with springs to keep hot anions from pairing. r²SCAN then aged each by keeping whichever of over 100 local disturbances lowered it, and r²SCAN+rVV10 relaxed it to zero stress. Plain r²SCAN then relaxed its atoms once more. Each site is a random O atom of a cell. The film only relaxes about the defect, and isn't melted or annealed with it, so an impurity that was there during growth may be bonded otherwise. Our plane-wave PAW DFT code relaxed each charge at fixed volume and spin, first in r²SCAN (500 eV) from distorted starts and from the neighbouring charges' structures, and then in HSE06 (450 eV) from the best of those, at Γ. Spin–orbit coupling and zero-point motion are left out. Charged cells have Kumagai and Oba's correction, and vertical levels that of Gake et al., both in our own code, with the film's dielectric constants from perturbation theory in r²SCAN, at Γ in one to three of its cells.", "known_error": "In our tests, mostly on vacancies, H and main-group guests in oxides and nitrides, a site's thermodynamic level in HSE06 moved by 0.05 eV in VASP at the same structures (root mean square), by 0.2 in a cell four times as large, and by 0.2 with 60% more starts, which moved a mean of six sites by 0.1. Most hardly moved, and a few by 1 eV or more. Those starts moved HSE06's vertical levels by 0.4 eV, and formation energies in both HSE06 and r²SCAN by 0.2, apart from two sites in Si₃N₄. Where we compared them, HSE06's gaps of such cells lay from about 1.5 eV under measured ones (SiO₂ and AlN) to about 1 over (Nb₂O₅), so whether a level near an edge is in a real film's gap isn't settled.", "check_against_measurements": "In HSE06, eleven vertical levels in amorphous oxides were 0.9 eV from measured absorption, photoemission and detrapping energies (root mean square), which misses our bar of 0.6, though an absorption also has the attraction that these leave out. The error in a change was 1.2 eV, against 2.1 for predicting none. HSE06's thermodynamic levels in two silicate glasses failed against redox potentials in melts: under 80% of pairs were in order, and changes were worse than predicting none. A melt compensates each charge and these cells don't, and the errors follow the defect's charge, by about 1 eV for each unit.", "definitions": "A level is the Fermi level at which two relaxed charges are equal in energy, whatever barrier lies between them. A vertical level keeps the atoms of its first charge, and has no attraction between electron and hole. Each method's edges are its own highest filled and lowest empty levels of the same cell with nothing added. They can be tail states, and they and the film's own traps can lie on the miscoordinated atoms that a fast quench leaves. U is the level at which a charge gains an electron less that at which it loses one. It is given only at sites where every carrier is on or beside the defect, so its mean needn't be the difference of the mean levels. A carrier counts as spread if under about half of it lies in a sphere of 15 atoms' volume. So small a cell can't hold a shallow, hydrogen-like state. A state with no unpaired electron is spin-restricted. Each method has its own state of each charge, which is the lowest that it found, except that one with a spread carrier has to be 0.7 eV lower to count, and one with a carrier trapped elsewhere 0.5 eV. Charges that weren't tried can be lower, as the film itself can trap further carriers. A bond is any contact within 0.45 Å of the covalent radii's sum that no third atom bridges at over 80°. Formation energies have the Fermi level at the method's own valence edge, and exchange atoms with Cl₂ molecules and O₂ molecules. They leave out what the glass itself gained, where undoing the defect shows a gain. An atom's spin or share is that in its Voronoi cell.", "charges_tried": ["+1", "0", "−1"], "site": "5 of 6", "place_angstrom": [11.59, 3.72, 3.56], "bonds_of_the_O_that_was_there_in_r2scan": "Hf at 2.02, Hf at 2.15, Hf at 2.21 Å", "the_host_cells_atoms_by_number_of_bonds_in_r2scan": {"Hf": {"5": 5, "6": 9, "7": 4}, "O": {"2": 40, "3": 29, "4": 3}, "Si": {"4": 18}}, "structure_before_relaxing_made_from_the_r2scan_host": {"lattice_angstrom": [[11.917, 0.089, -0.048], [0.1, 10.959, -0.023], [-0.044, -0.022, 11.707]], "positions_angstrom": {"Hf1": [8.77, 1.28, 11.3], "Hf2": [3.52, 7.93, 1.06], "Hf3": [5.63, 10.28, 0.23], "Hf4": [7.26, 10.35, 9.0], "Hf5": [11.68, 1.98, 4.82], "Hf6": [3.83, 9.63, 4.35], "Hf7": [6.43, 8.06, 6.2], "Hf8": [4.87, 8.41, 9.19], "Hf9": [7.52, 6.52, 8.94], "Hf10": [10.15, 3.34, 2.2], "Hf11": [7.11, 8.44, 2.9], "Hf12": [7.24, 3.29, 9.19], "Hf13": [11.33, 5.19, 5.19], "Hf14": [0.29, 3.2, 10.49], "Hf15": [1.76, 10.79, 9.39], "Hf16": [8.92, 8.49, 11.28], "Hf17": [0.06, 0.48, 0.44], "Hf18": [10.35, 4.05, 7.98], "O19": [3.36, 3.97, 8.41], "O20": [3.06, 6.53, 9.05], "O21": [10.43, 0.71, 10.25], "O22": [10.52, 1.32, 3.08], "O23": [12.01, 10.23, 8.63], "O24": [5.75, 6.94, 8.07], "O25": [9.33, 9.65, 9.22], "O26": [10.73, 4.71, 10.14], "O27": [1.11, 6.04, 4.98], "O28": [8.04, 8.33, 4.79], "O29": [8.25, 10.84, 2.82], "O30": [1.53, 7.56, 7.08], "O31": [10.36, 8.79, 5.96], "O32": [9.82, 6.41, 4.9], "O33": [5.85, 2.89, 10.71], "O34": [8.52, 4.91, 8.46], "O35": [10.9, 3.3, 6.06], "O36": [6.68, 6.6, 2.67], "O37": [0.69, 7.6, 9.62], "O38": [2.1, 0.93, 7.92], "O39": [6.04, 6.36, 5.38], "O40": [10.88, 8.17, 11.49], "O41": [10.05, 0.55, 7.5], "O42": [5.52, 9.01, 1.8], "O43": [1.62, 1.9, 5.44], "O44": [7.21, 8.32, 9.88], "O45": [6.12, 0.85, 1.35], "O46": [4.07, 4.96, 10.86], "O47": [11.17, 2.48, 0.46], "O48": [8.79, 6.39, 10.75], "O49": [5.72, 9.12, 4.58], "O50": [7.51, 0.25, 7.24], "O51": [1.34, 0.48, 1.91], "O52": [8.39, 8.41, 1.4], "O53": [8.7, 1.75, 5.4], "O54": [8.72, 2.66, 7.79], "O55": [5.89, 9.38, 7.68], "O56": [8.45, 2.06, 1.49], "O57": [3.17, 10.62, 5.87], "O58": [5.26, 4.59, 3.55], "O59": [1.71, 7.49, 0.34], "O60": [3.64, 10.64, 0.53], "O61": [10.53, 9.63, 3.43], "O62": [11.61, 11.06, 5.31], "O63": [3.98, 2.03, 6.62], "O64": [7.8, 10.4, 11.31], "O65": [11.17, 5.58, 7.12], "O66": [5.84, 3.29, 7.88], "O67": [8.3, 7.44, 7.07], "O68": [1.64, 4.57, 10.28], "O69": [4.63, 8.21, 11.17], "O70": [11.74, 2.81, 8.69], "O71": [3.7, 0.37, 3.22], "O72": [0.91, 9.76, 11.18], "O73": [3.19, 7.84, 5.03], "O74": [5.96, 4.7, 0.99], "O75": [5.39, 10.35, 9.91], "O76": [4.39, 4.5, 6.05], "O77": [10.21, 10.81, 1.0], "O78": [7.63, 1.3, 9.68], "O79": [8.87, 3.71, 3.67], "O80": [2.84, 9.01, 8.9], "O81": [6.82, 2.05, 3.62], "O82": [2.78, 9.19, 2.49], "O83": [6.51, 5.19, 10.09], "O84": [8.66, 3.46, 10.85], "O85": [9.91, 4.9, 1.0], "O86": [6.94, 3.88, 5.46], "O87": [0.75, 8.63, 4.77], "O88": [1.23, 1.33, 10.74], "O89": [4.13, 6.35, 1.94], "Si90": [8.7, 1.27, 6.96], "Si91": [7.29, 1.24, 2.34], "Si92": [7.84, 2.89, 4.58], "Si93": [0.51, 8.15, 11.15], "Si94": [2.66, 1.13, 6.41], "Si95": [5.55, 4.38, 11.16], "Si96": [5.65, 4.84, 5.11], "Si97": [10.5, 10.73, 8.84], "Si98": [9.23, 7.66, 5.71], "Si99": [9.9, 10.86, 2.62], "Si100": [9.46, 4.92, 11.15], "Si101": [11.31, 9.56, 4.89], "Si102": [1.93, 7.63, 8.61], "Si103": [4.38, 3.44, 7.26], "Si104": [5.5, 5.56, 2.29], "Si105": [2.92, 10.8, 1.99], "Si106": [3.04, 4.97, 9.63], "Si107": [1.69, 7.47, 5.45], "Cl108": [11.59, 3.72, 3.56]}}, "gap_in_hse06_ev": 5.92, "gap_in_r2scan_ev": 4.71, "levels": [{"charges": "+1/0", "above_valence_edge_in_hse06_ev": 5.21, "below_conduction_edge_in_hse06_ev": 0.71, "above_valence_edge_in_r2scan_ev": 4.33, "notes_on_hse06": ["Here the spin changes on the atoms beside the Cl, and hardly on the Cl itself."]}, {"charges": "0/−1", "above_valence_edge_in_hse06_ev": 4.3, "below_conduction_edge_in_hse06_ev": 1.62, "above_valence_edge_in_r2scan_ev": 3.53, "notes_on_hse06": ["Here a carrier lies mainly on the film's atoms beyond the defect's first neighbours at charge −1, in a trap that the film has anyway or that the defect made."]}, {"charges": "+1/−1", "above_valence_edge_in_hse06_ev": 4.76, "below_conduction_edge_in_hse06_ev": 1.16, "above_valence_edge_in_r2scan_ev": 3.93, "notes_on_hse06": ["Here a carrier lies mainly on the film's atoms beyond the defect's first neighbours at charge −1, in a trap that the film has anyway or that the defect made."]}], "vertical_levels": [{"from_charge": "0", "to_charge": "+1", "above_valence_edge_in_hse06_ev": 3.69, "below_conduction_edge_in_hse06_ev": 2.23}], "states_in_hse06": [{"charge": "+1", "unpaired_electrons": 0, "lowest_of_the_charges_tried_at_fermi_levels": "below 4.76 eV", "formation_energy_in_hse06_ev": -1.14, "formation_energy_in_r2scan_ev": -0.35, "correction_included_in_hse06_ev": 0.26, "bonds_of_the_added_Cl": "Hf at 2.56, Hf at 2.71, Hf at 2.78 Å", "unpaired_electrons_tried_in_either_method": [0], "starts": {"HSE06": 1, "r²SCAN": 9}, "largest_force_ev_per_angstrom": 0.019, "relaxed_positions_of_atoms_that_moved_over_0.15_angstrom": {"Hf5": [11.52, 1.89, 4.94], "Hf10": [10.04, 3.31, 2.02], "Hf13": [11.41, 5.35, 5.43], "O27": [1.22, 6.07, 5.11], "O35": [10.9, 3.45, 6.03], "O43": [1.46, 1.86, 5.48], "O53": [8.85, 1.75, 5.43], "O65": [11.18, 5.67, 7.29], "O79": [9.11, 3.67, 3.71], "O86": [7.09, 3.94, 5.44], "Si92": [7.99, 2.91, 4.6], "Cl108": [12.22, 3.87, 3.22]}}, {"charge": "0", "unpaired_electrons": 1, "carriers": "on or beside the defect", "formation_energy_in_hse06_ev": 4.07, "formation_energy_in_r2scan_ev": 3.98, "bonds_of_the_added_Cl": "Hf at 2.59, Hf at 2.73, Hf at 2.83 Å", "atoms_with_most_spin": [{"atom": "Hf10", "spin": 0.38, "from_the_added_atom_angstrom": 2.6, "bonds": "O at 1.98, O at 2.04, O at 2.19, O at 2.21, O at 2.22, Cl at 2.59 Å"}, {"atom": "Hf5", "spin": 0.25, "from_the_added_atom_angstrom": 2.7, "bonds": "O at 1.95, O at 1.96, O at 2.01, O at 2.17, Cl at 2.73 Å"}], "other_minima": [{"uncorrected_energy_over_this_in_hse06_ev": -0.4, "unpaired_electrons": 1, "carriers": "some trapped elsewhere in the film"}, {"uncorrected_energy_over_this_in_hse06_ev": -0.18, "unpaired_electrons": 1, "carriers": "some trapped elsewhere in the film"}], "unpaired_electrons_tried_in_either_method": [1], "starts": {"HSE06": 3, "r²SCAN": 13}, "largest_force_ev_per_angstrom": 0.017, "relaxed_positions_of_atoms_that_moved_over_0.15_angstrom": {"Hf13": [11.43, 5.34, 5.38], "O27": [1.22, 6.13, 5.08], "O35": [10.92, 3.45, 5.98], "O47": [11.07, 2.39, 0.37], "O65": [11.23, 5.65, 7.25], "Cl108": [12.41, 3.98, 3.1]}}, {"charge": "−1", "unpaired_electrons": 0, "carriers": "some trapped elsewhere in the film", "lowest_of_the_charges_tried_at_fermi_levels": "above 4.76 eV", "formation_energy_in_hse06_ev": 8.38, "formation_energy_in_r2scan_ev": 7.51, "correction_included_in_hse06_ev": 0.15, "bonds_of_the_added_Cl": "Hf at 2.64, Hf at 2.67 Å", "trapped_pairs": [{"what": "a pair of electrons", "mainly_on": [{"atom": "Hf10", "share": 0.26, "from_the_added_atom_angstrom": 2.7, "bonds": "O at 1.99, O at 2.00, O at 2.22, O at 2.23, O at 2.42, Cl at 2.67 Å"}, {"atom": "Hf5", "share": 0.24, "from_the_added_atom_angstrom": 4.3, "bonds": "O at 1.95, O at 1.96, O at 1.98, O at 2.20, O at 2.79 Å"}, {"atom": "Hf13", "share": 0.18, "from_the_added_atom_angstrom": 4.3, "bonds": "O at 1.96, O at 1.96, O at 1.97, O at 2.09 Å"}]}], "other_minima": [{"uncorrected_energy_over_this_in_hse06_ev": 0.92, "unpaired_electrons": 2}, {"uncorrected_energy_over_this_in_hse06_ev": 1.15, "unpaired_electrons": 2}, {"uncorrected_energy_over_this_in_hse06_ev": 1.35, "unpaired_electrons": 2}], "unpaired_electrons_tried_in_either_method": [0, 2], "starts": {"HSE06": 5, "r²SCAN": 18}, "largest_force_ev_per_angstrom": 0.036, "relaxed_positions_of_atoms_that_moved_over_0.15_angstrom": {"Hf5": [11.54, 1.95, 4.93], "Hf10": [10.35, 3.32, 2.2], "Hf14": [0.31, 3.3, 10.66], "O21": [10.42, 0.49, 10.26], "O47": [10.84, 2.28, 0.31], "O68": [1.6, 4.6, 10.02], "O70": [11.6, 2.78, 8.9], "Cl108": [12.8, 4.02, 1.42]}}]}